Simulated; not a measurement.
{"formula": "Fe5Sn", "space_group": "Cmmm", "property": "optical response and colour of a metal", "method": {"name": "r²SCAN", "program": "dft", "known_error": "In our tests on 21 metals, its reflectance near 633 nm missed the measured one by 4 percentage points in the median, but by 19 to 28 in copper, TiN and AuAl₂, and in an earlier test by 38 in VN."}, "notes": ["The spectrum is that of independent particles, without local fields or spin–orbit coupling. The free electrons' damping isn't calculated, but taken as 0.1 eV. The transitions between bands are smeared by 0.1 eV, and their lifetimes, which would smooth peaks and dips, are left out.", "A reflectance is a flat surface's at normal incidence, and the colour is that of its mirror reflection in daylight. They and ε are means over polarisations. The film is free-standing and has that mean ε, and the sunlight is AM1.5G. The sphere is far smaller than the wavelength, and a value for a range is a mean over photon energy.", "These are the figures of the magnetic order that is given, and can change much with that order. The plasma energy and colour can be far off if the moments are false.", "The lowest plasmon is taken as the first energy at which ε₁ rises through zero with an ε₂ under 2, or under 5 if that zero is sharp. The strongest peak of energy loss can lie far higher. Over 8 eV ε₁ often grazes zero, so the plasmon can be many eV wide, and another zero could have counted. Its energy hasn't been tested against measurement.", "The remaining notes are on the crystal's structure and ground state.", "r²SCAN puts the magnetic metals Cr, Fe and Co too low in energy beside many of their compounds, so one that has been made can seem unstable, most of all where that element is among its competing phases. r²SCAN puts grey tin, the reference for Sn, about 0.1 eV per atom too far below white tin, the metal (against the real difference in Mehl et al., arXiv:2010.07168). So a metal's formation energy can be about 0.1 eV too high for each Sn atom, as our fit to measured intermetallics also finds, with a wide scatter. That changes its energy above the hull only where elemental Sn is a competing phase.", "r²SCAN can give a metal moments that are too large, or that the real one lacks, and can choose the wrong order."], "values": {"unscreened_plasma_energy_of_free_electrons_eV": 5.7, "least_unscreened_plasma_energy_over_polarisations_eV": 5.61, "polarisation_of_plasmon_and_onset": "none, as they are those of the mean ε", "lowest_plasmon_eV": 15.37, "interband_onset_eV": null, "reflectance_percent": {"450 nm": 50, "550 nm": 54, "633 nm": 57, "650 nm": 57}, "permittivity_at_633_nm": {"ε1": -4.5, "ε2": 18}, "interband_ε2": {"0.5 eV": 48, "0.75 eV": 30, "1 eV": 23, "1.25 eV": 22, "1.5 eV": 21, "2 eV": 17, "3 eV": 11, "5 eV": 6.2}, "plasmonic_quality_−ε1/ε2_at_633_nm": 0.25, "colour_CIELAB": {"L*": 79, "a*": 2, "b*": 4, "C*": 4}, "sunlight_absorbed_by_an_opaque_piece_percent": 38, "daylight_through_a_10_nm_film_percent": 28, "width_of_hyperbolic_range_eV": 0.0, "absorption_of_a_small_sphere_in_water_um2_per_um3": {"400 to 700 nm": 19, "700 to 1350 nm": 5.9}, "mean_interband_ε2_from_800_to_2500_nm": 26}, "structure": {"cell": {"a": 4.204, "b": 8.873, "c": 4.238}, "sites": [["Fe", "2a", 0, 0, 0], ["Fe", "4i", 0, 0.3229, 0], ["Fe", "4j", 0, 0.1778, 0.5], ["Sn", "2c", 0.5, 0, 0.5]], "relaxed_in": "r²SCAN", "starting_structure": "a calculated one from the Alexandria database"}, "ground_state": {"method": "r²SCAN", "program": "dft", "energy_above_hull_meV_per_atom": 54, "magnetic_order": "ferromagnetic"}, "notes_on_the_results": {"notes": ["The free electrons' plasma energy is 5.70 eV (5.7 along a, 5.8 along b and 5.6 along c). The mean ε₁ first rises through zero at 3.43 eV, but with an ε₂ of 11 that is too damped to count as a plasmon. The lowest zero that is sharp, or has little loss, is the plasmon at 15.37 eV.", "The mean ε₂ of the transitions between bands is already over 1 at 0.3 eV, the lowest energy that is looked at, so no onset is given. A clear window, in which it stays under 1 just above the plasmon, is looked for only where the plasmon lies under 5 eV.", "At 633 nm, depending on the polarisation, it reflects 56% along a, 55% along b and 61% along c, a contrast of 5 points by the unrounded values.", "The absorption of a small sphere of it in water has no strong, clear peak between 0.5 and 5 eV, but rises to 72 μm² per μm³ by 5 eV. The sphere's plasmon needs ε₁ near −3.5 and a small ε₂.", "From 6.87 eV to 8 eV, the highest that is looked at, ε₁ is negative for one polarisation and positive for another, and that is the widest of several such stretches. But to count as hyperbolic it has to be larger in size than ε₂ in both, and no such range is 0.05 eV wide. Within that stretch it comes nearest at 7.99 eV, where ε is −0.82 + 7.0i along a, 0.70 + 6.0i along b and −1.0 + 6.0i along c."]}, "run_times": {"this_property": ["r²SCAN single point with independent-particle optics (6 atoms, 1,152 k-points, 288-point k-mesh for the optics, 107 bands, k·p interpolation between the k-points, spin-polarised): 2.5 min on 4 vCPUs (AMD EPYC)."]}}